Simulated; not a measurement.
{"formula": "Co3P2", "space_group": "P-4m2", "property": "plasma frequency and Fermi velocity", "method": {"name": "r²SCAN", "program": "The DFT code and BoltzTraP2 26.3.1", "known_error": "In our tests on 28 metals, its plasma frequencies missed the measured ones by 13% in the median and were mostly too high, most of all in the magnets Fe and FeSn, at 1.7 and 2.6 times the measured."}, "notes": ["BoltzTraP2 interpolated the bands from 324 irreducible k-points. The sums over the Fermi surface are at 300 K, without spin–orbit coupling. The plasma frequency is Drude's, unscreened. All electrons are taken to have one mean free path λ, which isn't calculated. Correlations that make electrons heavier are left out.", "These are the figures of the magnetic order that is given, and can change much with that order.", "The remaining notes are on the crystal's structure and ground state.", "r²SCAN puts the magnetic metals Cr, Fe and Co too low in energy beside many of their compounds, so one that has been made can seem unstable, most of all where that element is among its competing phases."], "caution": "The crystal's structure or ground state is in some doubt; see the notes after the results.", "values": {"plasma_frequency_eV": 2.87, "rms_fermi_velocity_1e5_m_per_s": 2.34, "resistivity_times_mean_free_path_1e-16_ohm_m2": 15.1, "lowest_plasma_frequency_eV": 2.65, "highest_plasma_frequency_eV": 3.27, "resistivity_times_mean_free_path_along_best_axis_1e-16_ohm_m2": 13.6, "resistivity_times_mean_free_path_along_worst_axis_1e-16_ohm_m2": 15.9, "spin_polarisation_of_current_percent": 6}, "structure": {"cell": {"a": 3.125, "c": 5.756}, "sites": [["Co", "1a", 0, 0, 0], ["Co", "2g", 0, 0.5, 0.3666], ["P", "2g", 0, 0.5, 0.745]], "relaxed_in": "r²SCAN", "starting_structure": "a calculated one from the Alexandria database"}, "ground_state": {"method": "r²SCAN", "program": "dft", "energy_above_hull_meV_per_atom": 76, "magnetic_order": "ferromagnetic", "kind_of_order_is_decided_in_this_method": false}, "notes_on_the_results": {"notes": ["The plasma frequency is 2.65 eV in the ab plane and 3.27 along c, with a root mean square of 2.87.", "The resistivity times λ is 15.9 × 10⁻¹⁶ Ω m² in the ab plane and 13.6 along c, with a harmonic mean of 15.1.", "The mean plasma frequency is 2.09 eV for the majority spin and 1.97 eV for the minority spin, which add in squares. In these sums the two spins have 0.30 and 0.35 states per eV and atom, with root-mean-square velocities of 2.51 and 2.19 × 10⁵ m/s. With one relaxation time, the current's spin polarisation is 6%, in favour of the majority spin.", "The remaining notes are on the crystal's structure and ground state.", "The magnetic order is undecided, since the lowest states are too close to rank with confidence. DFT often gives a metal weak moments that the real one lacks, so this one's may not be real."]}, "run_times": {"this_property": ["r²SCAN single point with band energies (5 atoms, 1,452 k-points, bands at 135 k-points, spin-polarised): 30 s on 4 vCPUs (AMD EPYC).", "r²SCAN single point with band energies, 2 runs (5 atoms, 1,452 k-points, spin-polarised): 13 s (bands at 324 k-points) and 13 s (bands at 320 k-points) on 16 vCPUs (AMD EPYC).", "BoltzTraP2, band interpolation and Boltzmann transport, 2 runs (5 atoms, 9 bands): 8 s (135 irreducible k-points) and 9 s (324 irreducible k-points) on 4 vCPUs (AMD EPYC).", "Together these used 10 vCPU-minutes."]}}